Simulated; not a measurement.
{"formula": "Ba7Sr8", "space_group": "P4_2/mnm", "property": "a calculation that gave no result", "of": {"calculation": "the analysis of the Fermi level", "settings": {"has_empty_d": true}}, "method": {"name": "the analysis of the Fermi level, for the crystal as relaxed in r²SCAN", "program": "dft"}, "caution": "The crystal's structure or ground state is in some doubt; see the notes after the results.", "structure": {"cell": {"a": 15.202, "c": 8.044}, "sites": [["Ba", "2a", 0, 0, 0], ["Ba", "4f", 0.3981, 0.3981, 0], ["Ba", "8i", 0.0611, 0.7348, 0], ["Sr", "8i", 0.1313, 0.4673, 0], ["Sr", "8j", 0.1862, 0.1862, 0.2511]], "relaxed_in": "r²SCAN", "starting_structure": "a calculated one from the Alexandria database"}, "ground_state": {"method": "r²SCAN", "program": "dft", "energy_above_hull_meV_per_atom": 42, "magnetic_order": "antiferromagnetic"}, "notes_on_the_results": {"notes": ["The DFT code has no result, since this run didn't finish.", "The remaining notes are on the crystal's structure and ground state.", "DFT often gives a metal weak moments that the real one lacks, so this one's may not be real.", "In its magnetic order, a distortion strains the crystal by up to 0.2% and shifts atoms by up to 0.07 Å, which is averaged out in the structure that is given."]}, "run_times": {"this_calculation": ["r²SCAN single point with density of states, with its SCF unconverged, 2 runs (30 atoms, 200-point k-mesh for the density of states, spin-polarised): 73 min (45 k-points) and 3.8 h (112 k-points) on 16 vCPUs (Intel Xeon).", "r²SCAN single point with density of states (30 atoms, 45 k-points, 200-point k-mesh for the density of states, spin-polarised): 66 min on 32 vCPUs (Intel Xeon).", "r²SCAN single point with density of states, out of memory (30 atoms, 112 k-points, 200-point k-mesh for the density of states, spin-polarised): 3 s on 32 vCPUs (Intel Xeon).", "r²SCAN single point with density of states, unfinished (30 atoms, 112 k-points, 200-point k-mesh for the density of states, spin-polarised): 5.0 h on 16 vCPUs (Intel Xeon).", "Together these used 196 vCPU-hours."]}}